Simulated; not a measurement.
{"formula": "YbAgGe", "space_group": "P-62m", "property": "the elastic constants, and the bulk, shear and Young's moduli, in a hybrid", "method": {"name": "small strains in a hybrid, starting from the crystal as relaxed in PBE0", "program": "dft", "run_in": "PBE0", "in_general": "The crystal is strained slightly along each independent direction, in the hybrid that relaxed it and its own magnetic order. Each cell's atoms are relaxed on a coarse k-mesh, and r²SCAN's change of stress on a fine one corrects for that, except in a magnetic or correlated insulator, or where a strain nearly closes r²SCAN's gap. The moduli are Hill's means at 0 K. The DFT code relaxes the crystal and each strained cell's atoms, and gives the stresses. Our own scripts combine them and fit the constants."}, "caution": "Some of these results are doubtful; see the notes after them.", "structure": {"cell": {"a": 7.128, "c": 4.407}, "sites": [["Yb", "3f", 0.4265, 0, 0], ["Ag", "3g", 0.7603, 0, 0.5], ["Ge", "1a", 0, 0, 0], ["Ge", "2d", "1/3", "2/3", 0.5]], "relaxed_in": "PBE0", "starting_structure": "a measured one from the Crystallography Open Database"}, "values": {"bulk_modulus_in_GPa": null, "shear_modulus_in_GPa": null, "Young's_modulus_in_GPa": null}, "notes_on_the_results": {"notes": ["There are no reliable elastic constants in PBE0. The stiffness against some strain depends too strongly on the k-mesh. With 96 k-points on the coarse mesh in place of 45, the bulk and shear moduli are 61.3 and 29.2 GPa.", "A linear fit to the stresses all the same gives, in GPa, C₁₁ = 99.4, C₁₂ = 36.5, C₁₃ = 60.3, C₃₃ = 51.6, C₄₄ = 46.0 (atoms relaxed under strains of about 2%, x along a and y in the plane of a and b). By those the crystal would be mechanically unstable. These numbers may be far off, and don't count as results."]}, "run_times": {"this_calculation": ["r²SCAN relaxation in a fixed cell for the elastic constants, 5 runs (9 atoms, 832 k-points): from 46 s (3 steps) to 5.1 min (4 steps) on 16 vCPUs, summing to 11 min.", "PBE0 relaxation in a fixed cell for the elastic constants, 4 runs (9 atoms, 45 k-points): from 2.8 min (4 steps) to 10 min (6 steps) on 16 vCPUs, summing to 20 min.", "r²SCAN single point for the elastic constants, 10 runs (9 atoms): from 16 s (45 k-points) to 65 s (832 k-points) on 4 vCPUs (AMD EPYC), summing to 5.6 min.", "r²SCAN single point for the elastic constants, 2 runs (9 atoms, 832 k-points): 47 to 89 s each on 16 vCPUs.", "PBE0 single point for the elastic constants, 4 runs (9 atoms, 96 k-points): 51 s to 2.3 min each on 16 vCPUs (AMD EPYC), summing to 6.5 min.", "Together these used 11 vCPU-hours."]}}